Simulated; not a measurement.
{"formula": "C4H14F5InN2", "space_group": "Ibam", "property": "refractive index and optical absorption", "method": {"name": "r²SCAN+rVV10 by independent particles, moved to HSE06's gap, without excitons, local fields, phonons or spin–orbit coupling", "program": "dft", "known_error": "In our tests on 54 crystals with direct gaps over 1.2 eV, it missed the refractive index measured below the gap by 3% on average, while Abbe numbers were about a quarter too high, and absorption near the edge was often only half the measured."}, "notes": ["Local fields would lower the index and the absorption most for light polarised perpendicular to its chains.", "The onsets rest on HSE06's gap, which is too narrow in such halides, and leave out excitons, which lower a real edge and so take back part of that error. In our tests on five, that gap lay from 1.5 eV under the measured edge of absorption to 0.3 above it.", "The remaining notes are on the crystal's structure and ground state.", "The gap in r²SCAN+rVV10 is typically 20 to 30% too narrow, by our tests."], "structure": {"cell": {"a": 9.047, "b": 11.258, "c": 8.484}, "sites": [["N", "8j", 0.2136, 0.2832, 0], ["H", "8j", 0.205, 0.1929, 0], ["H", "16k", 0.0065, 0.3044, 0.1047], ["H", "16k", 0.1392, 0.4999, 0.1037], ["H", "16k", 0.2302, 0.1896, 0.3991], ["In", "4a", 0, 0, 0.25], ["C", "8j", 0.0641, 0.337, 0], ["C", "8j", 0.0761, 0.4713, 0], ["F", "4c", 0, 0, 0], ["F", "16k", 0.1604, 0.1296, 0.2414]], "relaxed_in": "r²SCAN+rVV10", "starting_structure": "a measured one from the Crystallography Open Database"}, "values": {"refractive_index_at_long_wavelengths": 1.51, "electronic_permittivity": 2.27, "refractive_index_at_589_nm": 1.52, "refractive_index_at_589_nm_by_polarisation": {"along a": 1.52, "along b": 1.51, "along c": 1.52}, "birefringence_at_long_wavelengths": 0.005, "birefringence_at_589_nm": 0.005, "abbe_number": 81, "onset_of_direct_absorption_at_1_per_μm_eV": 7.58, "onset_above_band_gap_eV": 0.1, "onset_of_direct_absorption_at_10_per_μm_eV": 8.02, "direct_absorption_at_589_nm_per_μm": 0, "efficiency_of_an_ideal_solar_cell_0.5_μm_thick_by_direct_absorption_percent": 0.0}, "ground_state": {"method": "r²SCAN+rVV10", "program": "dft", "energy_above_hull_meV_per_atom": 51, "magnetic_order": "none"}, "notes_on_the_results": {"notes": ["Every transition is moved up by 1.20 eV, which makes the least direct gap 7.52 eV, as in HSE06. The band gap in HSE06 is 7.48 eV, and without phonons nothing is absorbed between the two.", "The transition across r²SCAN+rVV10's least direct gap, at Γ, is forbidden or nearly so: its Kane energy 2|p|²/m is under 0.01 eV. The first transition at that point whose mean Kane energy is 1 eV or more lies 0.63 eV higher.", "Some polarisation reaches 1 per μm at 7.55 eV, and at 7.80 eV all of them do, a spread of 0.25 eV. By axis, it is first reached at 7.72 eV along a, 7.80 eV along b and 7.55 eV along c.", "Up to 15 eV, the mean ε₂, smoothed, has a peak of 0.84 at 8.7 eV."]}, "run_times": {"this_property": ["HSE06 single point with band energies (52 atoms, 16 k-points, bands at 3 k-points): 33 s on 16 vCPUs (AMD EPYC).", "r²SCAN+rVV10 single point with independent-particle optics, 2 runs (52 atoms, 45 k-points): 22 s (1 k-point for the optics, 85 empty bands) and 2.8 min (120 empty bands) on 16 vCPUs (AMD EPYC).", "Together these used 59 vCPU-minutes."]}}